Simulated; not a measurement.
{"formula": "LaVO4", "space_group": "I4_1/amd", "property": "vacancy", "of": {"defect": "V vacancy", "charge": 0}, "method": {"name": "r²SCAN supercell, relaxed in a fixed cell", "program": "dft", "known_error": "In 25 pure metals the vacancy's energy was 0.3 eV from the measured one on average and up to 1.1 eV off, and five vacancies other than O's in compounds with a gap were 0.2 to 1.1 eV too low; no alloy or metallic compound was checked, and of magnetic compounds only two oxides, whose O vacancies were 0.3 and 0.9 eV too high."}, "notes": ["It is in a supercell of 72 atoms that repeats every 10.6 Å.", "In the compound the chemical potential of V is at most its element's, and wherever it is lower, the vacancy costs less by as much.", "Only the neutral defect was calculated, though in a crystal with a gap a charged one may cost less.", "The remaining notes are on the crystal's structure and ground state.", "In our tests on thirteen oxides of pentavalent V, the gap in r²SCAN was from 13% narrower than the measured one to 30% wider, and more often wider."], "structure": {"origin_choice": 2, "cell": {"a": 7.468, "c": 6.543}, "sites": [["La", "4a", 0, 0.75, 0.125], ["V", "4b", 0, 0.25, 0.375], ["O", "16h", 0, 0.0731, 0.2088]], "relaxed_in": "r²SCAN", "starting_structure": "a calculated one from the Materials Project"}, "values": {"formation_energy_with_its_atom_put_in_its_element_eV": 13.47, "the_same_with_no_atom_moved_eV": 17.7, "element_as": "bcc V (space group Im-3m)", "change_of_net_moment_muB": 1.0}, "ground_state": {"method": "r²SCAN", "program": "dft", "energy_above_hull_meV_per_atom": 0, "magnetic_order": "none"}, "notes_on_the_results": {"notes": ["Relaxing moves the nearest atoms: 4 O by between 0.84 Å inwards and 0.38 Å outwards. That counts only the distance from the site, and the whole move is up to 1.84 Å. The distances that shorten by 0.4 Å or more, to under 3.6 Å, are 1 La–O from 2.55 to 2.14 Å, 1 O–O from 2.87 to 1.33 Å, 1 O–O from 2.64 to 1.35 Å, 1 La–O from 4.55 to 3.55 Å, 1 La–O from 4.81 to 3.56 Å, 1 O–V from 4.00 to 3.21 Å and 5 more, which may include new bonds.", "The crystal's gap in r²SCAN is 3.45 eV, and the vacancy leaves 1.0 electrons in it, about 0.5 eV above the valence band, and 6.0 electrons in it, about 1.0 eV above the valence band, and 1.0 empty states in it, about 2.3 eV above the valence band.", "A learned potential (PET-OMat) gave DFT its first guess. It also pushed the atoms around this vacancy to look for other minima, and the lowest that it reached in that way led DFT to the form that counts. Such a search can miss a still lower one. Four further starting structures for DFT had a new bond or two between the vacancy's anions. Those gave no clearly lower form. Also relaxed: the same site from a starting structure with bonded anions, 0.03 eV higher (its largest move is O's 1.83 Å, its shortest new contact is O–O at 1.34 Å and its highest filled level lies about 1.1 eV above the valence band); the same site from the undistorted crystal, 0.83 eV higher (its largest move is O's 1.21 Å, its shortest new contact is O–O at 1.38 Å and its highest filled level lies about 2.4 eV above the valence band); the same site from a starting structure with bonded anions, 1.37 eV higher (its largest move is O's 0.87 Å, its shortest new contact is O–O at 1.39 Å and its highest filled level lies about 2.3 eV above the valence band)."]}, "run_times": {"this_property": ["The learned potential PET-OMat, relaxations of a supercell with a vacancy (71 atoms, 1 defect position): 1.9 min on 16 vCPUs (AMD EPYC).", "r²SCAN relaxation in a fixed cell, 13 runs (9 k-points): from 40 s (72 atoms, 5 steps) to 2.0 min (71 atoms, spin-polarised, 9 steps) on 16 vCPUs (AMD EPYC), summing to 17 min.", "r²SCAN single point, 15 runs (71 atoms, spin-polarised): from 36 s (9 k-points) to 1.7 min (16 k-points) on 16 vCPUs (AMD EPYC), summing to 14 min.", "r²SCAN single point, 2 runs (12 atoms): 10 s (54 k-points) and 13 s (96 k-points) on 4 vCPUs.", "Together these used 8.7 vCPU-hours.", "Its runs, timed or not, include those on the perfect crystal, but not any shared ones behind its element's energy."]}}